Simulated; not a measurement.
{"formula": "NaBaCe2(CO3)4F", "space_group": "P6_3/mmc", "property": "effective masses", "method": {"name": "r²SCAN+U without spin–orbit coupling or phonons, as the bare bands' conductivity masses, averaged over each edge's carriers at 300 K", "program": "The DFT code and BoltzTraP2 26.3.1"}, "notes": ["A carrier's mass is the harmonic mean over directions.", "The distance to the next band is the least at one k-point, among the states within 0.1 eV of the edge.", "A density-of-states mass is that of one band with both spins which would hold as many carriers.", "The moments are held in their order, which a real crystal may have lost at 300 K. Another order, even of nearly the same energy, can halve or double a heavy mass.", "Values are capped at 50 mₑ. A heavier mass is only rough, and the interpolation's noise can make it far too light.", "These masses can depend strongly on the U, and with the same U two codes differed by a quarter in one of our tests. Real carriers in such a crystal may hop as small polarons, which are left out.", "The remaining notes are on the crystal's structure and ground state.", "In our tests on UO₂, CeO₂ and CeF₃, the gap in r²SCAN+U was about 1 to 3 eV too narrow (against the measured gaps in Chen and Kaltsoyannis, J. Phys. Chem. C 126, 11426, 2022; Lukens et al., Chemical Science, 2023; and Itoh et al., Journal of Luminescence, 2009).", "r²SCAN+U can choose the wrong magnetic order, or give one to a crystal that really has none."], "caution": "Some of these results are doubtful; see the notes after them.", "structure": {"cell": {"a": 5.099, "c": 22.933}, "sites": [["Na", "2c", "1/3", "2/3", 0.25], ["Ba", "2a", 0, 0, 0], ["Ce", "4f", "1/3", "2/3", 0.6465], ["C", "4e", 0, 0, 0.1775], ["C", "4f", "1/3", "2/3", 0.0665], ["O", "12k", 0.1452, 0.2904, 0.1763], ["O", "12k", 0.4788, 0.9576, 0.0652], ["F", "2d", "1/3", "2/3", 0.75]], "relaxed_in": "r²SCAN+U (U = 1 eV on Ce)", "starting_structure": "a calculated one from the Materials Project"}, "values": {"electron_mass_mₑ": "over 50", "electron_masses_by_direction_mₑ": {"in the ab plane": 37, "along c": "over 50"}, "electron_density_of_states_mass_mₑ": 15, "effective_density_of_conduction_states_at_300_K_per_cm3": 1.4e+21, "conduction_bottom_at": "Γ", "distance_to_the_next_conduction_band_of_its_spin_eV": 0.0, "distance_to_the_conduction_bottom_of_the_other_spin_eV": 0.89, "hole_mass_mₑ": "over 50", "hole_masses_by_direction_mₑ": {"in the ab plane": "over 50", "along c": "over 50"}, "hole_density_of_states_mass_mₑ": 25, "effective_density_of_valence_states_at_300_K_per_cm3": 3.2e+21, "valence_top_at": "Γ", "distance_to_the_next_valence_band_of_its_spin_eV": 0.0, "distance_to_the_valence_top_of_the_other_spin_eV": 1.75}, "ground_state": {"method": "r²SCAN+U", "program": "dft", "energy_above_hull_meV_per_atom": 0, "magnetic_order": "ferromagnetic", "kind_of_order_is_decided_in_this_method": false}, "notes_on_the_results": {"notes": ["Electrons, whose edge lies at Γ: 37.4 mₑ in the ab plane and 400 along c, with a harmonic mean of 54. Their density-of-states mass, that of one band with both spins which would hold as many carriers as all their valleys do, is 14.8 mₑ. At the edge's own wavevector, the next band of its spin lies 0.01 eV higher. Among the states within 0.1 eV of the edge, that vertical distance falls to zero. The other spin's edge lies about 0.89 eV higher.", "Holes, whose edge lies at Γ: 2500 mₑ in the ab plane and 2800 along c, with a harmonic mean of 2600. Their density-of-states mass, that of one band with both spins which would hold as many carriers as all their valleys do, is 25.2 mₑ. Two bands of one spin meet at the edge. The other spin's edge lies about 1.75 eV lower.", "HSE06 puts the valence top at K, so the holes' masses may differ from these.", "The gap of these bands, 1.94 eV, is well under HSE06's, 4.54, so their edges may be other states than the real ones, or have other shapes.", "The conduction band may be cerium's 4f, which r²SCAN misplaces.", "A check of the slopes at some points suggests that the interpolation makes the electrons about 9% too heavy.", "The remaining notes are on the crystal's structure and ground state.", "The magnetic order is undecided, since the lowest states are too close to rank with confidence."], "on_the_method": {"known_error": "We have no test on magnets or on bands as narrow as its electrons' and holes', whose masses depend strongly on the functional and the U, and whose real carriers often hop as small polarons."}}, "run_times": {"this_property": ["r²SCAN+U single point with band energies, 4 runs (42 atoms, 128 k-points, spin-polarised): from 70 s (bands at 20 k-points) to 4.2 min (bands at 320 k-points) on 16 vCPUs (AMD EPYC), summing to 10 min.", "BoltzTraP2, band interpolation and Boltzmann transport (42 atoms, 16 bands, 20 irreducible k-points): 5 s on 4 vCPUs (AMD EPYC).", "Together these used 2.8 vCPU-hours."]}}